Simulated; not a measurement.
{"series": "added O, on bare Al(110)", "what_changes": "the coverage", "about": "These values are gathered from the members' own records, and the series may have further members that aren't given here. A pair of members is compared in the methods that have both. The methods disagree on it if two put it in opposite orders, each by more than any stated margin, and it's otherwise too close to tell if one is within that margin. Signs are counted likewise. A percentage is null where the mean size is within the margin. Agreement between methods doesn't show that they're right.", "quantities": [{"quantity": "the mean energy of 1/2 O₂(g) → O(surface), in eV", "methods_and_checks": ["r²SCAN+rVV10, on the lowest structures that a search on learned potentials and DFT's relaxations found. A mean or a change counts from the starting surface. RPBE and rev-vdW-DF2 are single points on the r²SCAN+rVV10 structures and lattice, and of those only rev-vdW-DF2 has dispersion. The cell keeps the untreated lattice, so a modified layer can be strained. Energies have no zero-point, thermal or spin–orbit terms, and none is a barrier. Against measurements, r²SCAN+rVV10 overbound atoms on metals by a mean 12% of their bonds (28% for halogens), where RPBE erred by 5%, and its shifts of levels were off by 38%. Both missed our marks."], "members": [{"member": "1.1 per nm², or 1/8 for each (1×1) cell of the unreconstructed face", "note": "The added atoms lie on the surface, and break none of its back bonds.", "r²SCAN+rVV10": -4.25, "RPBE": -3.58, "rev-vdW-DF2": -4.09}, {"member": "2.2 per nm², or 1/4 for each (1×1) cell of the unreconstructed face", "note": "The added atoms lie on the surface, and break none of its back bonds.", "r²SCAN+rVV10": -4.36, "RPBE": -3.67, "rev-vdW-DF2": -4.18}, {"member": "4.4 per nm², or 1/2 for each (1×1) cell of the unreconstructed face", "note": "Back bonds broken in the cell: 13. Added atoms that lie beneath a neighbour: 1. Atoms other than H, N, O, S and halogens that lie over 1.2 Å from the starting places that they best match: 3 Al (up to 4.0 Å; 1 lifted by over 1.5 Å, and at most 1.6). New bonds among the surface's own atoms: 2 Al–Al.", "r²SCAN+rVV10": -4.56, "RPBE": -3.94, "rev-vdW-DF2": -4.46}, {"member": "6.7 per nm², or 3/4 for each (1×1) cell of the unreconstructed face", "note": "Back bonds broken in the cell: 18. Added atoms that lie beneath a neighbour: 1. Atoms other than H, N, O, S and halogens that lie over 1.2 Å from the starting places that they best match: 5 Al (up to 3.3 Å; 3 lifted by over 1.5 Å, and at most 2.3). New bonds among the surface's own atoms: 6 Al–Al.", "r²SCAN+rVV10": -4.72, "RPBE": -4.08, "rev-vdW-DF2": -4.61}, {"member": "8.9 per nm², or 1 for each (1×1) cell of the unreconstructed face", "note": "Back bonds broken in the cell: 23. Added atoms that lie beneath a neighbour: 4. Atoms other than H, N, O, S and halogens that lie over 1.2 Å from the starting places that they best match: 4 Al (up to 2.2 Å; 3 lifted by over 1.5 Å, and at most 2.1).", "r²SCAN+rVV10": -4.8, "RPBE": -4.09, "rev-vdW-DF2": -4.65}, {"member": "13.3 per nm², or 3/2 for each (1×1) cell of the unreconstructed face", "note": "Back bonds broken in the cell: 44. Added atoms that lie beneath a neighbour: 5. Atoms other than H, N, O, S and halogens that lie over 1.2 Å from the starting places that they best match: 10 Al (up to 3.0 Å; 5 lifted by over 1.5 Å, and at most 2.6). With so many moved, another matching of the atoms could give far fewer broken and new bonds. New bonds among the surface's own atoms: 5 Al–Al.", "r²SCAN+rVV10": -4.93, "RPBE": -4.25, "rev-vdW-DF2": -4.78}, {"member": "17.8 per nm², or 2 for each (1×1) cell of the unreconstructed face", "note": "Back bonds broken in the cell: 41. Added atoms that lie beneath a neighbour: 5. Atoms other than H, N, O, S and halogens that lie over 1.2 Å from the starting places that they best match: 10 Al (up to 2.7 Å; 6 lifted by over 1.5 Å, and at most 2.4). With so many moved, another matching of the atoms could give far fewer broken and new bonds. New bonds among the surface's own atoms: 1 Al–Al.", "r²SCAN+rVV10": -5.03, "RPBE": -4.32, "rev-vdW-DF2": -4.87}, {"member": "26.7 per nm², or 3 for each (1×1) cell of the unreconstructed face", "note": "Back bonds broken in the cell: 60. Added atoms that lie beneath a neighbour: 16. Atoms other than H, N, O, S and halogens that lie over 1.2 Å from the starting places that they best match: 12 Al (up to 4.6 Å; 8 lifted by over 1.5 Å, and at most 4.5). With so many moved, another matching of the atoms could give far fewer broken and new bonds. New bonds among the surface's own atoms: 4 Al–Al.", "r²SCAN+rVV10": -5.17, "RPBE": -4.42, "rev-vdW-DF2": -4.98}], "agreement": {"margin": 0.03, "all methods": {"on_each_member's_sign": {"agree": 8, "disagree": 0}, "on_each_pair's_order": {"agree": 27, "disagree": 0, "too_close_to_tell": 1}}, "RPBE against r²SCAN+rVV10": {"on_each_member's_sign": {"agree": 8, "disagree": 0}, "on_each_pair's_order": {"agree": 27, "disagree": 0, "too_close_to_tell": 1}, "mean_difference": 0.684, "mean_absolute_difference_as_percent_of_the_mean_size": 14.5, "mean_absolute_difference_in_changes_between_members_as_percent_of_their_mean_size": 12.7}, "rev-vdW-DF2 against r²SCAN+rVV10": {"on_each_member's_sign": {"agree": 8, "disagree": 0}, "on_each_pair's_order": {"agree": 28, "disagree": 0}, "mean_difference": 0.15, "mean_absolute_difference_as_percent_of_the_mean_size": 3.2, "mean_absolute_difference_in_changes_between_members_as_percent_of_their_mean_size": 9.3}}}, {"quantity": "the change of the work function, in eV", "methods_and_checks": [{"for": ["1.1 per nm², or 1/8 for each (1×1) cell of the unreconstructed face", "2.2 per nm², or 1/4 for each (1×1) cell of the unreconstructed face"], "about": "r²SCAN+rVV10, on the lowest structures that a search on learned potentials and DFT's relaxations found. A mean or a change counts from the starting surface. RPBE and rev-vdW-DF2 are single points on the r²SCAN+rVV10 structures and lattice, and of those only rev-vdW-DF2 has dispersion. The cell keeps the untreated lattice, so a modified layer can be strained. Energies have no zero-point, thermal or spin–orbit terms, and none is a barrier. Against measurements, r²SCAN+rVV10 overbound atoms on metals by a mean 12% of their bonds (28% for halogens), where RPBE erred by 5%, and its shifts of levels were off by 38%. Both missed our marks."}, {"for": ["4.4 per nm², or 1/2 for each (1×1) cell of the unreconstructed face", "6.7 per nm², or 3/4 for each (1×1) cell of the unreconstructed face", "8.9 per nm², or 1 for each (1×1) cell of the unreconstructed face", "13.3 per nm², or 3/2 for each (1×1) cell of the unreconstructed face", "17.8 per nm², or 2 for each (1×1) cell of the unreconstructed face", "26.7 per nm², or 3 for each (1×1) cell of the unreconstructed face"], "about": "r²SCAN+rVV10, on the lowest structures that a search on learned potentials and DFT's relaxations found. A mean or a change counts from the starting surface. RPBE and rev-vdW-DF2 are single points on the r²SCAN+rVV10 structures and lattice, and of those only rev-vdW-DF2 has dispersion. The cell keeps the untreated lattice, so a modified layer can be strained. Energies have no zero-point, thermal or spin–orbit terms, and none is a barrier. Against measurements, r²SCAN+rVV10 overbound atoms on metals by a mean 12% of their bonds (28% for halogens), where RPBE erred by 5%, and its shifts of levels were off by 38%. Both missed our marks. A rebuilt layer's shift of levels depends on the structure that its search ended in, which all the methods share. In 76 such layers a second search moved it by a mean 22% (0.24 eV) in r²SCAN+rVV10, and by up to 2 eV, with a change of sign. It moved 78 plain overlayers' shifts by a mean 4%, and seven of those by 0.05 to 0.5 eV."}], "members": [{"member": "1.1 per nm², or 1/8 for each (1×1) cell of the unreconstructed face", "r²SCAN+rVV10": -0.06, "RPBE": -0.06, "rev-vdW-DF2": -0.05}, {"member": "2.2 per nm², or 1/4 for each (1×1) cell of the unreconstructed face", "r²SCAN+rVV10": -0.1, "RPBE": -0.11, "rev-vdW-DF2": -0.08}, {"member": "4.4 per nm², or 1/2 for each (1×1) cell of the unreconstructed face", "r²SCAN+rVV10": 0.0, "RPBE": 0.0, "rev-vdW-DF2": 0.02}, {"member": "6.7 per nm², or 3/4 for each (1×1) cell of the unreconstructed face", "r²SCAN+rVV10": 0.37, "RPBE": 0.35, "rev-vdW-DF2": 0.41}, {"member": "8.9 per nm², or 1 for each (1×1) cell of the unreconstructed face", "r²SCAN+rVV10": 0.04, "RPBE": 0.01, "rev-vdW-DF2": 0.08}, {"member": "13.3 per nm², or 3/2 for each (1×1) cell of the unreconstructed face", "r²SCAN+rVV10": 0.2, "RPBE": 0.18, "rev-vdW-DF2": 0.25}, {"member": "17.8 per nm², or 2 for each (1×1) cell of the unreconstructed face", "r²SCAN+rVV10": 0.03, "RPBE": 0.03, "rev-vdW-DF2": 0.14}, {"member": "26.7 per nm², or 3 for each (1×1) cell of the unreconstructed face", "r²SCAN+rVV10": 0.45, "RPBE": 0.4, "rev-vdW-DF2": 0.53}], "agreement": {"margin": 0.03, "all methods": {"on_each_member's_sign": {"agree": 5, "disagree": 0, "too_close_to_tell": 3}, "on_each_pair's_order": {"agree": 24, "disagree": 0, "too_close_to_tell": 4}}, "RPBE against r²SCAN+rVV10": {"on_each_member's_sign": {"agree": 5, "disagree": 0, "too_close_to_tell": 3}, "on_each_pair's_order": {"agree": 25, "disagree": 0, "too_close_to_tell": 3}, "mean_difference": -0.0163, "mean_absolute_difference_as_percent_of_the_mean_size": 10.4, "mean_absolute_difference_in_changes_between_members_as_percent_of_their_mean_size": 8.6}, "rev-vdW-DF2 against r²SCAN+rVV10": {"on_each_member's_sign": {"agree": 6, "disagree": 0, "too_close_to_tell": 2}, "on_each_pair's_order": {"agree": 25, "disagree": 0, "too_close_to_tell": 3}, "mean_difference": 0.0462, "mean_absolute_difference_as_percent_of_the_mean_size": 29.6, "mean_absolute_difference_in_changes_between_members_as_percent_of_their_mean_size": 16.5}}}, {"quantity": "the energy to take off Al(g), in eV", "methods_and_checks": ["r²SCAN+rVV10. Each value is one local removal from the lowest structure that a search found, with ligands from within 5 Å. What stays behind was only relaxed, so a value is an upper bound, and can jump by several eV between members with the atom that was within reach and how well its hole heals. All the methods share those structures, so their agreement doesn't make such a jump a trend in etching. None has been checked against a measurement. RPBE and rev-vdW-DF2 are single points on the r²SCAN+rVV10 structures and lattice, and of those only rev-vdW-DF2 has dispersion. The cell keeps the untreated lattice, so a modified layer can be strained. Energies have no zero-point, thermal or spin–orbit terms, and none is a barrier."], "members": [{"member": "1.1 per nm², or 1/8 for each (1×1) cell of the unreconstructed face", "note": "Bonds cut: 10 Al–Al and 1 Al–O.", "r²SCAN+rVV10": 4.24, "RPBE": 3.41, "rev-vdW-DF2": 3.68}, {"member": "2.2 per nm², or 1/4 for each (1×1) cell of the unreconstructed face", "note": "Bonds cut: 6 Al–Al and 1 Al–O.", "r²SCAN+rVV10": 4.17, "RPBE": 3.35, "rev-vdW-DF2": 3.58}, {"member": "4.4 per nm², or 1/2 for each (1×1) cell of the unreconstructed face", "note": "Bonds cut: 8 Al–Al and 1 Al–O.", "r²SCAN+rVV10": 4.01, "RPBE": 3.55, "rev-vdW-DF2": 3.66}, {"member": "6.7 per nm², or 3/4 for each (1×1) cell of the unreconstructed face", "note": "Bonds cut: 7 Al–Al and 4 Al–O.", "r²SCAN+rVV10": 4.61, "RPBE": 4.04, "rev-vdW-DF2": 4.18}, {"member": "8.9 per nm², or 1 for each (1×1) cell of the unreconstructed face", "note": "Bonds cut: 4 Al–Al and 1 Al–O.", "r²SCAN+rVV10": 3.89, "RPBE": 3.16, "rev-vdW-DF2": 3.35}, {"member": "13.3 per nm², or 3/2 for each (1×1) cell of the unreconstructed face", "note": "Bonds cut: 8 Al–Al.", "r²SCAN+rVV10": 4.59, "RPBE": 3.94, "rev-vdW-DF2": 4.04}, {"member": "17.8 per nm², or 2 for each (1×1) cell of the unreconstructed face", "note": "Bonds cut: 8 Al–Al.", "r²SCAN+rVV10": 4.08, "RPBE": 3.42, "rev-vdW-DF2": 3.63}, {"member": "26.7 per nm², or 3 for each (1×1) cell of the unreconstructed face", "note": "Bonds cut: 3 Al–Al and 5 Al–O.", "r²SCAN+rVV10": 5.72, "RPBE": 4.86, "rev-vdW-DF2": 5.38}], "agreement": {"margin": 0.03, "all methods": {"on_each_member's_sign": {"agree": 8, "disagree": 0}, "on_each_pair's_order": {"agree": 22, "disagree": 4, "too_close_to_tell": 2}}, "RPBE against r²SCAN+rVV10": {"on_each_member's_sign": {"agree": 8, "disagree": 0}, "on_each_pair's_order": {"agree": 22, "disagree": 4, "too_close_to_tell": 2}, "mean_difference": -0.698, "mean_absolute_difference_as_percent_of_the_mean_size": 15.8, "mean_absolute_difference_in_changes_between_members_as_percent_of_their_mean_size": 26.9}, "rev-vdW-DF2 against r²SCAN+rVV10": {"on_each_member's_sign": {"agree": 8, "disagree": 0}, "on_each_pair's_order": {"agree": 23, "disagree": 2, "too_close_to_tell": 3}, "mean_difference": -0.476, "mean_absolute_difference_as_percent_of_the_mean_size": 10.8, "mean_absolute_difference_in_changes_between_members_as_percent_of_their_mean_size": 18.7}}}, {"quantity": "the energy to take off AlO(g), in eV", "methods_and_checks": ["r²SCAN+rVV10. Each value is one local removal from the lowest structure that a search found, with ligands from within 5 Å. What stays behind was only relaxed, so a value is an upper bound, and can jump by several eV between members with the atom that was within reach and how well its hole heals. All the methods share those structures, so their agreement doesn't make such a jump a trend in etching. None has been checked against a measurement. RPBE and rev-vdW-DF2 are single points on the r²SCAN+rVV10 structures and lattice, and of those only rev-vdW-DF2 has dispersion. The cell keeps the untreated lattice, so a modified layer can be strained. Energies have no zero-point, thermal or spin–orbit terms, and none is a barrier."], "members": [{"member": "1.1 per nm², or 1/8 for each (1×1) cell of the unreconstructed face", "note": "Bonds cut: 7 Al–Al and 3 Al–O. It had none of its 1 ligand, and took 1 from other atoms.", "r²SCAN+rVV10": 5.51, "RPBE": 4.37, "rev-vdW-DF2": 4.9}, {"member": "2.2 per nm², or 1/4 for each (1×1) cell of the unreconstructed face", "note": "Bonds cut: 6 Al–Al and 2 Al–O. It had 1 of its 1 ligand already.", "r²SCAN+rVV10": 5.71, "RPBE": 4.5, "rev-vdW-DF2": 5.02}, {"member": "4.4 per nm², or 1/2 for each (1×1) cell of the unreconstructed face", "note": "Bonds cut: 8 Al–Al and 2 Al–O. It had 1 of its 1 ligand already.", "r²SCAN+rVV10": 6.34, "RPBE": 5.15, "rev-vdW-DF2": 5.8}, {"member": "6.7 per nm², or 3/4 for each (1×1) cell of the unreconstructed face", "note": "Bonds cut: 8 Al–Al and 3 Al–O. It had none of its 1 ligand, and took 1 from other atoms.", "r²SCAN+rVV10": 6.75, "RPBE": 5.64, "rev-vdW-DF2": 6.15}, {"member": "8.9 per nm², or 1 for each (1×1) cell of the unreconstructed face", "note": "Bonds cut: 3 Al–Al and 6 Al–O. It had 1 of its 1 ligand already.", "r²SCAN+rVV10": 6.42, "RPBE": 4.97, "rev-vdW-DF2": 5.55}, {"member": "13.3 per nm², or 3/2 for each (1×1) cell of the unreconstructed face", "note": "Bonds cut: 8 Al–Al and 2 Al–O. It had none of its 1 ligand, and took 1 from other atoms.", "r²SCAN+rVV10": 7.39, "RPBE": 6.17, "rev-vdW-DF2": 6.53}, {"member": "17.8 per nm², or 2 for each (1×1) cell of the unreconstructed face", "note": "Bonds cut: 1 Al–Al and 4 Al–O. It had 1 of its 1 ligand already.", "r²SCAN+rVV10": 7.34, "RPBE": 5.93, "rev-vdW-DF2": 6.68}, {"member": "26.7 per nm², or 3 for each (1×1) cell of the unreconstructed face", "note": "Bonds cut: 6 Al–Al and 5 Al–O. It had 1 of its 1 ligand, but by the net change it left 1 of those behind, and took 1 from other atoms.", "r²SCAN+rVV10": 8.11, "RPBE": 6.47, "rev-vdW-DF2": 7.26}], "agreement": {"margin": 0.03, "all methods": {"on_each_member's_sign": {"agree": 8, "disagree": 0}, "on_each_pair's_order": {"agree": 26, "disagree": 2}}, "RPBE against r²SCAN+rVV10": {"on_each_member's_sign": {"agree": 8, "disagree": 0}, "on_each_pair's_order": {"agree": 27, "disagree": 1}, "mean_difference": -1.3, "mean_absolute_difference_as_percent_of_the_mean_size": 19.4, "mean_absolute_difference_in_changes_between_members_as_percent_of_their_mean_size": 19.8}, "rev-vdW-DF2 against r²SCAN+rVV10": {"on_each_member's_sign": {"agree": 8, "disagree": 0}, "on_each_pair's_order": {"agree": 26, "disagree": 2}, "mean_difference": -0.71, "mean_absolute_difference_as_percent_of_the_mean_size": 10.6, "mean_absolute_difference_in_changes_between_members_as_percent_of_their_mean_size": 14.6}}}]}